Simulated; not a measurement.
{"formula": "Rb2Pd4U6Se17", "space_group": "P4/mnc", "property": "orbital make-up of the electronic states", "method": {"name": "r²SCAN+rVV10, with Löwdin's projections of the states", "program": "our DFT code", "known_error": "In our tests on 61 crystals, our DFT code and VASP agreed within 0.05 eV on a centre and 1 point on a share nine times in ten, but another choice of orbitals often changes a share by 10 to 60% of itself, and typically moves a centre by 0.1 eV, or by 0.3 for an early metal's d and 0.7 for a metal's p."}, "notes": ["Our DFT code projects the states on free atoms' orbitals, made orthogonal by Löwdin's method, and our own script averages over energy, so counts and shares are approximate.", "A shell's centre is the mean energy of the middle 80% of its filled states, over all its element's atoms, and its marks are the means around their 10% and 90% points. Its count includes its share of the bonds, so a formally empty shell has one too.", "Energies are from the valence-band top, and states are counted down to −12 eV, or −17 for Rb 4p, U 6d and Se 4p. A shell may have gaps between its marks, so its centre is a mean and needn't be a level. Weight in a distant band can pull a mark far out, and the centre too.", "In reality the 5f states of U are much changed by spin–orbit coupling and by correlation, which are left out, so their figures are only a rough guide.", "The shares of the highest filled and the lowest empty state are means over any states that are degenerate with them. Those within 0.3 eV can differ, since a flatter band nearby can outweigh that state.", "The rest of the states lies in shells that aren't named, such as most elements' outer s, or in no orbital, as between the atoms. Most metals' empty p shells aren't projected on, so their neighbours' counts and shares take in part of that weight.", "The d shell of U is wide enough to take in part of the neighbours' states, so its weight in the filled states can be too high.", "These states are calculated without spin–orbit coupling, which would split Rb 4p and Se 4p, and could mix or swap the make-up of the band edges.", "The remaining notes are on the crystal's structure and ground state.", "A partly filled 5f shell has several states in r²SCAN, and a calculation can end in one that is up to 0.1 eV per atom above the lowest, with another gap and another ranking of the magnetic orders.", "The ground state's moments on uranium are the spins alone, without the orbital moments that spin–orbit coupling brings. The real moments on uranium, and their order, may be quite different, or they may vanish.", "r²SCAN puts the filled 5f levels of uranium too high and the empty ones too low, so the real gap may be much wider than r²SCAN's.", "The ground state's band edges weren't searched for again with spin–orbit coupling, so its gap with that may be too wide. The ground state's two gaps alone don't show whether spin–orbit coupling has inverted the bands.", "r²SCAN+rVV10 can choose the wrong magnetic order, or give one to a crystal that really has none."], "values": {"filled_shells": {"Rb 4p": {"electrons_per_atom": 6.0, "centre_eV": -11.07, "lower_mark_eV": -11.2, "upper_mark_eV": -11.0}, "Pd 4d": {"electrons_per_atom": 9.0, "centre_eV": -3.1, "lower_mark_eV": -4.8, "upper_mark_eV": -1.4}, "U 6d": {"electrons_per_atom": 2.4, "centre_eV": null, "lower_mark_eV": null, "upper_mark_eV": -1.6}, "U 5f": {"electrons_per_atom": 2.9, "centre_eV": -0.9, "lower_mark_eV": -2.6, "upper_mark_eV": -0.3}, "Se 4p": {"electrons_per_atom": 4.4, "centre_eV": -2.88, "lower_mark_eV": -4.8, "upper_mark_eV": -1.2}}, "shares_within_0.3_eV_of_the_valence_band_top_percent": {"U 5f": 73, "Se 4p": 22, "U 6d": 2, "Pd 4d": 2, "the rest": 2}, "shares_within_0.3_eV_of_the_conduction_band_bottom_percent": {"U 5f": 77, "Se 4p": 10, "U 6d": 6, "Pd 4d": 4, "the rest": 2}, "shares_of_the_highest_filled_state_percent": {"U 5f": 71, "Se 4p": 27, "the rest": 2}, "shares_of_the_lowest_empty_state_percent": {"U 5f": 76, "Se 4p": 10, "Pd 4d": 6, "U 6d": 6, "the rest": 2}, "other_spins_edge_below_the_valence_band_top_eV": 0.61, "other_spins_edge_above_the_conduction_band_bottom_eV": 0.4, "top_and_bottom_have_opposite_spins": false}, "structure": {"cell": {"a": 10.686, "c": 13.38}, "sites": [["Rb", "4e", 0, 0, 0.2753], ["Pd", "8h", 0.1436, 0.4287, 0], ["U", "4d", 0, 0.5, 0.25], ["U", "8h", 0.1199, 0.7561, 0], ["Se", "2a", 0, 0, 0], ["Se", "16i", 0.0746, 0.7148, 0.3688], ["Se", "16i", 0.0906, 0.2764, 0.1346]], "relaxed_in": "r²SCAN+rVV10", "starting_structure": "a calculated one from the Materials Project"}, "ground_state": {"method": "r²SCAN+rVV10", "program": "our DFT code", "energy_above_hull_meV_per_atom": 0, "magnetic_order": "ferromagnetic"}, "notes_on_the_results": {"notes": ["Part of U 6d lies far down, among the s bands, which pull its lower mark down to −12.9 eV, and can pull its centre too, which comes out at −4.54 eV, so neither is given as a value.", "The highest energy at which Rb 4p holds most of the states is −11.03 eV, and the next band begins 5.25 eV above that."]}, "run_times": {"this_property": ["Our DFT code, r²SCAN+rVV10 single point with density of states (58 atoms, 3×3×3 k-mesh, 180-point k-mesh for the density of states, spin-polarised): 23 min on 16 vCPUs (Intel Xeon)."]}}